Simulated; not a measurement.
{"formula": "Mg2GeO4", "space_group": "Pnma", "property": "core-level shift in X-ray photoemission", "of": {"line": "Ge 3d", "reference": "germanium, in space group 227"}, "method": {"name": "r²SCAN without spin–orbit coupling, with a core electron taken out of one atom in a supercell of 112 atoms, and the valence electrons relaxed (ΔSCF). Our own script subtracts the reference crystal's result", "program": "VASP 6.6.1, with our DFT code and pydefect 0.10.1 for a charged supercell's images", "known_error": "In our tests on 16 lines of oxides with a gap, 11 shifts were 0.4 to 1.5 eV above the measured ones, by 1.1 on average, and the others, which were Ti's and those of the narrow-gap Bi₂O₂Se, were up to 0.8 below them."}, "notes": ["The hole leaves the supercell charged. The screening part includes a correction of +0.65 eV for its periodic images, with the electrons' permittivity of 2.9 to 3.1 that our DFT code gives in r²SCAN.", "Where Ge is bonded to oxygen or fluorine, as here, its line is less sure than usual. In our tests on oxides, a second code's shifts differed from VASP's by 0.3 to 0.5 eV.", "Counted from the valence band's top, as the known error's measurements of such crystals are too, a shift tells as much of that top as of the atom's charge. Counted from the Fermi level, as most spectra are, the line would lie higher by up to that top's real distance from the conduction band. The top is r²SCAN's, whose error differs between kinds of state, so a small shift between two crystals with unlike tops may be the functional's.", "The reference is counted from its valence band's top, so the shift is higher than it would be from its Fermi level, by up to its gap. The reference's hole is corrected for its periodic images, and that is subtracted with it.", "A positive shift is a higher binding energy than the reference's. The initial-state part is from the level's depth in the ground state, and the screening part is positive where the hole is screened less well than in the reference. Satellites, vibrations and surfaces are left out.", "The level's depth is from the crystal's own cell, and the screening part from two runs of the supercell with the same settings, with the hole and without. There the hole's atom is a species of its own, and the others may have softer PAW files.", "The reference was calculated at its measured structure.", "The remaining notes are on the crystal's structure and ground state.", "A real form can lie above another if it is made at high pressure or temperature. DFT can also misrank two forms, as r²SCAN puts rutile above anatase, and hcp Co above bcc.", "The gap in r²SCAN is typically 20 to 30% too narrow, by our tests."], "structure": {"cell": {"a": 10.292, "b": 6.023, "c": 4.913}, "sites": [["Mg", "4a", 0, 0, 0], ["Mg", "4c", 0.2243, 0.25, 0.4928], ["Ge", "4c", 0.4053, 0.25, 0.9356], ["O", "4c", 0.06, 0.25, 0.7292], ["O", "4c", 0.4082, 0.25, 0.2883], ["O", "8d", 0.1647, 0.521, 0.2661]], "relaxed_in": "r²SCAN", "starting_structure": "a calculated one from the Materials Project"}, "values": {"binding_energy_from_the_valence_band_top_eV": 28.38, "binding_energy_shift_eV": -0.98, "initial_state_part_eV": -2.4, "screening_part_eV": 1.42, "counted_from": "the valence band's top", "reference_counted_from": "the valence band's top"}, "ground_state": {"method": "r²SCAN", "program": "our DFT code", "energy_above_hull_meV_per_atom": 18, "magnetic_order": "none"}, "notes_on_the_results": {"notes": ["The remaining notes are on the crystal's structure and ground state.", "The crystal lies 18 meV per atom above another structure of this formula, a measured one (COD 9010486) in space group Fd-3m."]}, "run_times": {"this_property": ["Our DFT code, r²SCAN DFPT permittivity and Born charges with their ground state (28 atoms, 36 k-points, further k-points of its own for the field's response): 15 s on 16 vCPUs (AMD EPYC).", "Our DFT code, r²SCAN DFPT permittivity and Born charges with their ground state (2 atoms, 9×9×9 k-mesh, further k-points of its own for the field's response): 6 s on 4 vCPUs (AMD EPYC).", "pydefect, image-charge correction, 2 runs: 2 to 3 s each on 4 vCPUs (AMD EPYC).", "Its runs, timed or not, include those on its reference."]}}